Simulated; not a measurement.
{"formula": "SrSc2Se4", "space_group": "Pnma", "property": "orbital make-up of the electronic states", "method": {"name": "r²SCAN+rVV10, with Löwdin's projections of the states", "program": "our DFT code", "known_error": "In our tests on 61 crystals, our DFT code and VASP agreed within 0.05 eV on a centre and 1 point on a share nine times in ten, but another choice of orbitals often changes a share by 10 to 60% of itself, and typically moves a centre by 0.1 eV, or by 0.3 for an early metal's d and 0.7 for a metal's p."}, "notes": ["Our DFT code projects the states on free atoms' orbitals, made orthogonal by Löwdin's method, and our own script averages over energy, so counts and shares are approximate.", "A shell's centre is the mean energy of the middle 80% of its filled states, over all its element's atoms, and its marks are the means around their 10% and 90% points. Its count includes its share of the bonds, so a formally empty shell has one too.", "Energies are from the valence-band top, and states are counted down to −17 eV. A shell may have gaps between its marks, so its centre is a mean and needn't be a level. Weight in a distant band can pull a mark far out, and the centre too.", "The shares of the highest filled and the lowest empty state are means over any states that are degenerate with them. Those within 0.3 eV can differ, since a flatter band nearby can outweigh that state.", "The rest of the states lies in shells that aren't named, such as most elements' outer s, or in no orbital, as between the atoms. Most metals' empty p shells aren't projected on, so their neighbours' counts and shares take in part of that weight.", "The empty d shell of Sr is projected on for the shares, and not for the counts.", "The d shells of Sr and Sc are wide enough to take in part of the neighbours' states, so their weight in the filled states can be too high.", "These states are calculated without spin–orbit coupling, which would split Se 4p.", "The remaining notes are on the crystal's structure and ground state.", "The gap in r²SCAN+rVV10 is typically 20 to 30% too narrow, by our tests."], "structure": {"cell": {"a": 12.181, "b": 3.941, "c": 14.275}, "sites": [["Sr", "4c", 0.238, 0.25, 0.1691], ["Sc", "4c", 0.0574, 0.25, 0.3901], ["Sc", "4c", 0.0819, 0.25, 0.9031], ["Se", "4c", 0.0899, 0.25, 0.5747], ["Se", "4c", 0.2969, 0.25, 0.8406], ["Se", "4c", 0.3759, 0.25, 0.5287], ["Se", "4c", 0.4709, 0.25, 0.2846]], "relaxed_in": "r²SCAN+rVV10", "starting_structure": "a calculated one from the Alexandria database"}, "values": {"filled_shells": {"Sc 3d": {"electrons_per_atom": 1.6, "centre_eV": null, "lower_mark_eV": null, "upper_mark_eV": -1.2}, "Se 4p": {"electrons_per_atom": 4.9, "centre_eV": -2.28, "lower_mark_eV": -3.8, "upper_mark_eV": -0.9}}, "shares_within_0.3_eV_of_the_valence_band_top_percent": {"Se 4p": 92, "Sc 3d": 5, "Sr 4d": 1, "the rest": 2}, "shares_within_0.3_eV_of_the_conduction_band_bottom_percent": {"Sc 3d": 73, "Sr 4d": 15, "Se 4p": 5, "the rest": 7}, "shares_of_the_highest_filled_state_percent": {"Se 4p": 95, "Sc 3d": 3, "the rest": 2}, "shares_of_the_lowest_empty_state_percent": {"Sc 3d": 71, "Sr 4d": 19, "Se 4p": 3, "the rest": 8}}, "ground_state": {"method": "r²SCAN+rVV10", "program": "our DFT code", "energy_above_hull_meV_per_atom": 0, "magnetic_order": "none"}, "notes_on_the_results": {"notes": ["Part of Sc 3d lies far down, among the s bands, which pull its lower mark down to −8.3 eV, and can pull its centre too, which comes out at −2.52 eV, so neither is given as a value."]}, "run_times": {"this_property": ["Our DFT code, r²SCAN+rVV10 single point with density of states, 2 runs (28 atoms, 63 k-points, 280-point k-mesh for the density of states): 1.9 min each on 16 vCPUs (AMD EPYC).", "Of these, the runs added for the analysis of the shells (methods run: r²SCAN+rVV10) used 31 vCPU-minutes.", "Of these, the runs added for the analysis of the band edges (methods run: r²SCAN+rVV10) used 30 vCPU-minutes.", "A calculation may also rest on runs that weren't added for it."]}}